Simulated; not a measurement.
{"formula": "YSc2Rh4Zn", "space_group": "R-3m", "property": "relaxed structure and formation energy", "method": {"name": "r²SCAN", "program": "dft", "known_error": "On alloys and other crystals with few anions or none in our tests, it missed measured formation enthalpies by 0.05 eV per atom and volumes by 1.5% on average. Its competing phases and elements may have used any of our builds. Put on one zero, their energies agreed within 0.13 meV per atom in nine of ten, but about one magnetic run in fifty ended in another state."}, "notes": ["A learned potential took the relaxation's first steps, and DFT finished it. No distortion of lower symmetry was looked for, except any that an order of spins or orbitals brings, so the crystal may be unstable against one.", "The hull is built from a list of measured and predicted phases of these elements, in the same method. Most of those were relaxed by a learned potential and then loosely by DFT, which in a few left the potential's cell as it was.", "In our tests the cohesive energies of 22 transition metals missed by 0.4 eV per atom on average, and a compound carries its elements' errors in proportion.", "The states at the Fermi level are averaged over about 0.1 eV.", "A label such as Rh1 counts that element's sites, in the structure's order.", "Our list of phases has no other structure of this formula, so none was compared."], "structure": {"cell": {"a": 4.518, "c": 22.383}, "sites": [["Y", "3a", 0, 0, 0], ["Sc", "6c", 0, 0, 0.2413], ["Rh", "6c", 0, 0, 0.1263], ["Rh", "6c", 0, 0, 0.3803], ["Zn", "3b", 0, 0, 0.5]], "relaxed_in": "r²SCAN", "before_relaxation": {"source": "a calculated one from the Alexandria database", "space_group": "R-3m", "cell": {"a": 4.551, "c": 22.591}, "sites": [["Y", "3a", 0, 0, 0], ["Sc", "6c", 0, 0, 0.2417], ["Rh", "6c", 0, 0, 0.1263], ["Rh", "6c", 0, 0, 0.3802], ["Zn", "3b", 0, 0, 0.5]]}}, "values": {"formation_energy_eV_per_atom": -0.878, "energy_above_hull_meV_per_atom": 42, "cohesive_energy_eV_per_atom": 5.3, "band_gap_eV": 0.0, "states_at_fermi_level_per_eV_per_atom": 0.27, "unenhanced_sommerfeld_coefficient_mJ_per_K2_per_mol_of_atoms": 0.64, "density_g_per_cm3": 8.26, "volume_Å3_per_atom": 16.48, "magnetic_order": "none", "dimensions_of_bonding": 3, "is_polar": false, "nearest_neighbours_Å": {"Sc–Rh": 2.57, "Rh–Zn": 2.68, "Y–Rh": 2.81}, "neighbours": {"Y": "8 Rh (6 at 2.81 and 2 at 2.83 Å) and 6 Sc at 3.32 Å", "Sc": "8 Rh at 2.57 to 3.11 Å, 3 Zn at 3.10 Å and 3 Y at 3.32 Å", "Rh1": "4 Sc (1 at 2.57 and 3 at 2.72 Å), 3 Zn at 2.76 Å, 1 Y at 2.83 Å and 6 Rh (3 at 3.16 and 3 at 3.17 Å)", "Rh2": "1 Zn at 2.68 Å, 4 Sc (3 at 2.80 and 1 at 3.11 Å), 3 Y at 2.81 Å and 6 Rh (3 at 3.16 and 3 at 3.35 Å)", "Zn": "8 Rh (2 at 2.68 and 6 at 2.76 Å) and 6 Sc at 3.10 Å"}, "lowest_mixture_of_other_formulas": [{"formula": "Sc2Rh3Zn", "space_group": "P-3m1", "share_of_atoms": 0.75, "formation_energy_eV_per_atom": -0.936, "structure_is_from": "Alexandria"}, {"formula": "YRh", "space_group": "Pm-3m", "share_of_atoms": 0.25, "formation_energy_eV_per_atom": -0.874, "structure_is_from": "the Materials Project"}], "energy_above_that_mixture_meV_per_atom": 42}, "notes_on_the_results": {"notes": ["The formation energy is relative to hcp Y (ferromagnetic in r²SCAN, unlike the real metal; the moments lower that metal by about 40 meV per Y atom), hcp Sc (ferromagnetic in r²SCAN, unlike the real metal; the moments lower that metal by about 40 meV per Sc atom), fcc Rh and hcp Zn.", "No lower state came from starting with parallel spins."]}, "run_times": {"relaxation_and_ground_state": ["The learned potential PET-MAD, first guess at the structure, which DFT may not use (8 atoms): 11 s on 4 vCPUs (AMD EPYC).", "r²SCAN single point, 5 runs (8 atoms): from 6 s (256 k-points, light settings) to 16 s (864 k-points) on 4 vCPUs (AMD EPYC), summing to 55 s.", "r²SCAN relaxation (8 atoms, 256 k-points, 4 steps): 14 s on 4 vCPUs (AMD EPYC).", "r²SCAN single point with band energies (8 atoms, 392 k-points, bands at 180 k-points): 10 s on 16 vCPUs (AMD EPYC).", "Together these used 8.0 vCPU-minutes."]}}